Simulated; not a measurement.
{"formula": "BaCN2", "space_group": "R-3c", "property": "Bader charges", "method": {"name": "r²SCAN, with Bader's analysis of the density", "program": "our DFT code", "known_error": "In our tests on over 100 crystals, our DFT code's and VASP's mean charges of an element differed by 0.01 e in the median, and by about 0.3 e at most, in perchlorates, where our DFT code's match a calculation with all the electrons."}, "notes": ["A Bader charge is not an oxidation state: in a salt it's usually smaller, and in an alloy it also counts how the atoms share the space.", "Our own script averages the atoms' charges, and gives any maximum of the density on a bond between two like atoms of a non-metal or metalloid to those atoms.", "The remaining notes are on the crystal's structure and ground state.", "A real form can lie above another if it is made at high pressure or temperature. DFT can also misrank two forms, as r²SCAN puts rutile above anatase, and hcp Co above bcc.", "The gap in r²SCAN is typically 20 to 30% too narrow, by our tests."], "values": {"mean_charges_e": {"Ba": 1.61, "C": 1.61, "N": -1.61}, "mean_basin_volumes_Å3": {"Ba": 26.6, "C": 7.5, "N": 20.2}}, "structure": {"cell": {"a": 14.879, "c": 7.522}, "sites": [["Ba", "18e", 0.2084, 0, 0.25], ["C", "18e", 0.783, 0, 0.25], ["N", "36f", 0.0465, 0.2392, 0.8931]], "relaxed_in": "r²SCAN", "starting_structure": "a calculated one from the Materials Project"}, "ground_state": {"method": "r²SCAN", "program": "our DFT code", "energy_above_hull_meV_per_atom": 53, "magnetic_order": "none"}, "notes_on_the_results": {"notes": ["The basins leave out 7% of the cell, where the density is under 0.001 electrons per bohr³.", "The remaining notes are on the crystal's structure and ground state.", "The crystal lies 53 meV per atom above another structure of this formula, one from our own calculations in space group I4/mcm."]}, "run_times": {"this_property": ["Our DFT code, r²SCAN single point with Bader charges (24 atoms, 80 k-points): 31 s on 4 vCPUs (Intel Xeon)."]}}